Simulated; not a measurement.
{"formula": "Ru2Rh5Pt2", "space_group": "P-1", "property": "Bader charges", "method": {"name": "r²SCAN, with Bader's analysis of the density", "program": "our DFT code", "known_error": "In our tests on over 100 crystals, our DFT code's and VASP's mean charges of an element differed by 0.01 e in the median, and by about 0.3 e at most, in perchlorates, where our DFT code's match a calculation with all the electrons."}, "notes": ["Sites are numbered by element in the order of the structure's list, and are given only where an element's atoms differ by 0.05 e or more.", "A Bader charge is not an oxidation state: in a salt it's usually smaller, and in an alloy it also counts how the atoms share the space.", "Our own script averages the atoms' charges, and gives any maximum of the density on a bond between two like atoms of a non-metal or metalloid to those atoms.", "Electrons between the atoms, as in an electride, count as an atom's unless the density has a maximum there.", "The values leave out spin–orbit coupling."], "structure": {"cell": {"a": 4.678, "b": 4.689, "c": 6.059, "alpha": 74.9, "beta": 82.55, "gamma": 80.36}, "sites": [["Ru", "2i", 0.4462, 0.2248, 0.1096], ["Rh", "1a", 0, 0, 0], ["Rh", "2i", 0.1126, 0.56, 0.7855], ["Rh", "2i", 0.2266, 0.1054, 0.5563], ["Pt", "2i", 0.3298, 0.6678, 0.3305]], "relaxed_in": "r²SCAN", "starting_structure": "a calculated one from the Alexandria database"}, "values": {"mean_charges_e": {"Ru": 0.27, "Rh": 0.03, "Pt": -0.35}, "charges_of_unlike_sites_e": {"Rh1": -0.01, "Rh2": 0.02, "Rh3": 0.06}, "mean_basin_volumes_Å3": {"Ru": 13.3, "Rh": 13.6, "Pt": 15.7}}, "ground_state": {"method": "r²SCAN", "program": "our DFT code", "energy_above_hull_meV_per_atom": 24, "magnetic_order": "none"}, "run_times": {"this_property": ["Our DFT code, r²SCAN single point with Bader charges (9 atoms, 756 k-points): 29 s on 16 vCPUs (AMD EPYC)."]}}